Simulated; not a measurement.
{"material": "amorphous La₆₁Al₃₉ oxide", "nominal_atomic_percent": {"Al": 15.6, "La": 24.4, "O": 60.0}, "how_its_cells_were_made": "The learned potential PET-MAD-S 1.6 cooled 6 melts of about 100 atoms (starting temperature 3400 to 4200 K) at 76 to 92 K/ps, with its pressure corrected to DFT's, to 45% of their starting temperature, and then to 300 K in a few ps. VASP, in r²SCAN+rVV10 without spin, then relaxed each glass's atoms and volume at 0 K. Springs kept the hot anions from pairing. So fast a quench leaves more disorder than a real glass has, and the composition may really crystallise or unmix.", "cell": "Number 4 of 6. One cell's values scatter about the glass's.", "atoms_in_the_cell": {"Al": 15, "La": 25, "O": 60}, "structure": {"method": "A learned potential's quench, last relaxed in r²SCAN+rVV10 by our DFT code.", "cubic_cell_side_angstrom": 11.575, "positions_angstrom": {"Al": [[6.58, 2.47, 5.82], [2.81, 8.9, 10.03], [8.83, 7.84, 7.82], [6.85, 0.61, 8.54], [4.93, 8.38, 0.85], [5.22, 6.74, 2.93], [10.38, 5.66, 3.57], [10.92, 1.3, 0.33], [2.0, 8.55, 7.21], [2.46, 2.35, 7.14], [10.75, 10.22, 7.64], [3.98, 2.01, 4.56], [0.4, 3.73, 5.54], [7.76, 0.87, 1.3], [8.91, 5.6, 9.55]], "La": [[2.21, 1.9, 1.59], [10.23, 10.49, 2.31], [2.33, 5.4, 3.38], [3.13, 5.59, 11.01], [0.83, 5.55, 7.94], [5.44, 11.04, 3.05], [4.74, 0.19, 11.03], [11.19, 8.2, 5.03], [11.46, 4.87, 0.61], [11.26, 8.0, 10.53], [1.92, 8.9, 1.7], [8.52, 11.55, 5.31], [5.98, 7.76, 9.24], [8.61, 4.87, 6.44], [4.42, 11.02, 7.15], [1.35, 0.04, 9.83], [8.38, 10.29, 10.56], [0.95, 0.05, 5.21], [4.14, 5.01, 6.55], [10.07, 2.1, 8.35], [7.34, 8.22, 4.8], [6.09, 3.92, 9.46], [8.05, 6.8, 0.84], [5.53, 3.46, 1.99], [9.43, 2.63, 3.07]], "O": [[3.92, 7.03, 1.73], [2.71, 1.31, 11.08], [9.84, 6.43, 8.21], [0.48, 0.11, 0.95], [7.42, 7.17, 7.0], [9.36, 0.55, 0.64], [3.48, 10.37, 9.4], [7.28, 5.91, 10.17], [6.46, 8.34, 11.56], [0.63, 9.75, 3.55], [1.04, 7.12, 0.67], [9.39, 6.45, 4.8], [4.0, 7.93, 10.84], [7.57, 2.59, 1.43], [9.19, 9.43, 4.16], [2.37, 0.69, 7.68], [0.24, 6.62, 3.36], [2.45, 3.83, 8.05], [10.56, 0.7, 3.97], [4.9, 4.13, 11.41], [9.66, 8.86, 0.58], [4.11, 9.88, 1.3], [8.35, 8.32, 9.4], [9.53, 5.21, 2.14], [3.62, 9.01, 6.8], [6.29, 10.53, 8.83], [1.8, 4.77, 5.53], [8.63, 4.02, 8.79], [5.95, 8.35, 2.8], [5.71, 1.62, 9.4], [11.01, 4.08, 4.13], [6.77, 11.28, 0.53], [10.87, 4.01, 6.89], [0.74, 9.81, 6.88], [11.16, 2.66, 1.41], [4.57, 1.24, 1.68], [4.69, 5.76, 8.74], [7.92, 0.31, 2.98], [9.81, 6.02, 10.97], [10.47, 0.2, 6.88], [6.33, 4.0, 6.69], [6.45, 5.68, 2.3], [6.72, 1.02, 6.84], [5.75, 2.06, 4.31], [0.93, 5.4, 10.15], [6.46, 10.26, 5.14], [3.38, 0.34, 4.45], [4.47, 6.1, 4.37], [8.32, 2.67, 5.32], [10.8, 10.16, 9.37], [3.32, 3.18, 3.44], [1.86, 7.95, 8.88], [9.62, 9.08, 6.9], [11.24, 1.76, 10.25], [8.46, 0.71, 9.15], [2.12, 4.31, 1.24], [1.15, 2.22, 5.89], [3.97, 2.53, 6.24], [1.55, 9.52, 11.08], [1.29, 7.25, 6.33]]}}, "density": {"method": "The volume that VASP's r²SCAN+rVV10 gave after the learned potential's quench.", "known_error": "It was 4% from the measured density (root mean square) in 45 oxide glasses and dense films.", "g_per_cm3": 5.18}, "thermal_conductivity": {"method": "Calculated by the harmonic theory of Allen and Feldman, in r²SCAN+rVV10 without spin, by our plane-wave PAW DFT code. That relaxed the cell's atoms again at its volume, to 0.003 eV/Å, and found its force constants by perturbation theory, at 500 eV and Γ. They were interpolated to 4×4×4 wavevectors, with the long-ranged forces of the Born charges. A mode's diffusivity sums its couplings to the others by the heat flux, and we gave that sum's delta function a Gaussian's standard deviation of 0.97 meV, which is four spacings of the lower half of the modes. The modes have Bose–Einstein statistics, and the structure is frozen at every temperature. Anharmonicity, the long free paths of sound waves, any electrons' heat and a film's interfaces are left out.", "known_error": "It usually reads low, and it failed its check on films. For about 55 bulk oxide glasses at room temperature, it gave a median 0.8 of the measured value, and 0.65 to 1.1 for eight in ten. About a quarter of those were measured as diffusivities, which we multiplied by our own heat capacities. For 19 oxide and nitride films the median was 0.8 too, but that range was 0.5 to 1.6, and it predicted the changes between one laboratory's films no better than assuming none. In–Zn and In–Ga–Zn oxides read 0.45 to 0.75, and no oxide of Hf or Zr could be checked. Other temperatures are nearly unchecked, and the cold values can be much lower still, as Si₃N₄'s was at 100 K.", "cautions": ["Some of these results are doubtful; see the notes after them."], "at_300_k_w_per_m_k": 0.704, "along_x_y_and_z_at_300_k_w_per_m_k": [0.714, 0.692, 0.707], "by_temperature_w_per_m_k": {"100 K": 0.39, "150 K": 0.518, "200 K": 0.605, "250 K": 0.664, "300 K": 0.704, "400 K": 0.754, "500 K": 0.781, "600 K": 0.797}, "notes_on_the_results": {"cautions": ["In this cell, some interpolated modes away from Γ are imaginary, and are left out."]}}, "dielectric_response": {"method": "Perturbation theory in r²SCAN+rVV10 by our DFT code, on a shifted 2×2×2 mesh, with the ions' part from the harmonic modes at Γ. One soft mode can dominate that part in a cell.", "known_error": "These weren't themselves checked against measurements. In 356 oxide cells both constants were a median 2% above those of a method in VASP, whose static constant erred by about 25% against measured oxides. That one was 1.6 to 1.8 times too high for five of nine films with much La or Zr, and only 0.4 to 0.6 of the four highest measured constants, those of Nb₂O₅, SrTa₂O₆, LaLuO₃ and a bismuth borate.", "electronic_dielectric_constant": 3.66, "static_dielectric_constant": 19.5, "mean_born_charges_e": {"Al": 2.55, "La": 3.99, "O": -2.3}}, "run_times": ["r²SCAN+rVV10 relaxation, perturbation theory with a field and Allen–Feldman sums in our DFT code (100 atoms): 603 s on 16 vCPUs (AMD EPYC)."]}